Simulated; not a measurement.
{"formula": "Zr5MnFe4", "space_group": "P4/mmm", "property": "magnetic ground state among collinear orders", "method": {"name": "r²SCAN", "program": "dft", "known_error": "On metals of V to Ni other than oxides and halides in our tests, it told rightly whether a magnet has a net moment or is an antiferromagnet in 82 of 96, made strong magnets' net moments 14% too large on average, and gave moments to 13 of 22 that have no magnetic order. Its competing phases and elements may have used any of our builds. Put on one zero, their energies agreed within 0.13 meV per atom in nine of ten, but about one magnetic run in fifty ended in another state."}, "notes": ["The moments are spins alone, and a site's is that within a sphere whose radius is about 0.4 of its atom's shortest bond.", "A label such as Fe1 counts that element's sites, in the structure's order.", "r²SCAN puts the magnetic metals Cr, Fe and Co too low in energy beside many of their compounds, so one that has been made can seem unstable, most of all where that element is among its competing phases.", "Plain r²SCAN's moments in the antiferromagnetic metals that we tested were about right where the measured ones are large, but 1 to 2 μB too high where those are about 2 μB or less. Plain r²SCAN also gives moments, small or large, to many metals that have no magnetic order."], "caution": "Some of these results are doubtful; see the notes after them.", "values": {"magnetic_order": "antiferromagnetic", "kind_of_order_is_decided_in_this_method": false, "net_moment_μB_per_formula_unit": 0.0, "site_moments_μB": {"Mn": [3.67, -3.67], "Fe1": [1.53, -1.53], "Fe2": [1.64, -1.64]}, "list_of_orders": [{"order": "parallel spins on Mn, Fe1 and Fe2 with Zr1, Zr2 and Zr3 opposed (2.0 μB on Fe)", "energy_meV_per_magnetic_atom": 0}, {"order": "spins opposed in all of the Fe1–Fe1 pairs at 3.20 Å, none of the Mn–Mn pairs at 3.24 Å, none of the Fe1–Fe1 pairs at 3.24 Å, none of the Fe1–Fe2 pairs at 3.25 Å and none of the Fe2–Mn pairs at 3.31 Å", "energy_meV_per_magnetic_atom": 9.2}, {"order": "the ground state's order (spins opposed in none of the Fe1–Fe1 pairs at 3.20 Å, half of the Mn–Mn pairs at 3.24 Å, half of the Fe1–Fe1 pairs at 3.24 Å, none of the Fe1–Fe2 pairs at 3.25 Å and none of the Fe2–Mn pairs at 3.31 Å)", "energy_meV_per_magnetic_atom": 12.7}, {"order": "Fe opposed to Mn (spins opposed in none of the Fe1–Fe1 pairs at 3.20 Å, none of the Mn–Mn pairs at 3.24 Å, none of the Fe1–Fe1 pairs at 3.24 Å, none of the Fe1–Fe2 pairs at 3.25 Å and all of the Fe2–Mn pairs at 3.31 Å) (1.8 to 2.1 μB on Fe)", "energy_meV_per_magnetic_atom": 23}]}, "structure": {"cell": {"a": 3.196, "c": 16.423}, "sites": [["Zr", "1a", 0, 0, 0], ["Zr", "2g", 0, 0, 0.1938], ["Zr", "2g", 0, 0, 0.387], ["Mn", "1d", 0.5, 0.5, 0.5], ["Fe", "2h", 0.5, 0.5, 0.098], ["Fe", "2h", 0.5, 0.5, 0.2946]], "relaxed_in": "r²SCAN", "starting_structure": "a guess, made by putting other elements into a known structure and scaling its cell"}, "ground_state": {"method": "r²SCAN", "program": "dft", "energy_above_hull_meV_per_atom": 121}, "notes_on_the_results": {"notes": ["By their coarse meshes of k-points, the list's energies can be several meV off.", "The magnetic order is undecided, since the lowest states are too close to rank with confidence. One of them has a net moment of 5.8 μB per formula unit, and the values are for another. Spins are opposed in half of the Fe1–Fe1 pairs at 3.20 Å and in half of the Fe2–Fe2 pairs at 3.20 Å. The spins form alternating (100) layers, 3.2 Å apart.", "This is the lowest state found from 32 collinear starts. The list's distances and energies, per Mn or Fe atom, are from rougher runs with fewer k-points, on the structure relaxed from parallel spins. With the two compared states relaxed and with the full k-points, this state lies 1.6 meV per Mn or Fe atom below the state whose large Mn and Fe spins are parallel. The list leaves out further states, from +13.4 up.", "In its magnetic order, a distortion strains the crystal by up to 1.3%, which is averaged out in the structure that is given."]}}